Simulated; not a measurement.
{"formula": "Ba4Hf3O10", "space_group": "I4/mmm", "property": "point defect", "of": {"defect": "interstitial Hf"}, "method": {"name": "HSE06 supercell at one k-point, with the atoms held where r²SCAN left them after a search in PBEsol, and corrected for its size", "program": "VASP 6.6.1, with our DFT code for the band gap and the permittivities, and pydefect 0.10.1 for the correction", "known_error": "This sort of defect wasn't checked systematically, but donors' levels deeper than 0.1 eV were 0.3 eV from measured ones on average, and anion vacancies' 0.5 eV."}, "notes": ["Charges from +4 to +2 were calculated, in a supercell of 85 atoms whose images lie 9.3 Å apart. There, at one mean-value k-point, away from Γ, VASP relaxed eight defect structures with PBEsol, and then, with r²SCAN, the best at each charge that the defect held. A relaxation stops, often at its first step in the second functional, once it is predicted to gain under 4 meV more in the first or 8 meV in the second, and that gain is counted. One that runs out of steps may have up to 50 meV left. The size correction (after Kumagai and Oba) uses a static permittivity of 24 to 35 by axis.", "Where Hf has a partly filled d or f shell, its levels are less sure, since its structures and spins are r²SCAN's, and a hybrid too can misplace such a shell.", "Only its likeliest places were calculated, so a lower one may have been missed. Only the nearest neighbours are listed, so longer bonds may be left out.", "The remaining notes are on the crystal's structure and ground state.", "The gap in r²SCAN is typically 20 to 30% too narrow, by our tests."], "caution": "Some of these results are doubtful; see the notes after them.", "structure": {"cell": {"a": 4.175, "c": 30.163}, "sites": [["Ba", "4e", 0, 0, 0.2963], ["Ba", "4e", 0, 0, 0.4312], ["Hf", "2a", 0, 0, 0], ["Hf", "4e", 0, 0, 0.1394], ["O", "4c", 0, 0.5, 0], ["O", "4e", 0, 0, 0.0693], ["O", "4e", 0, 0, 0.2082], ["O", "8g", 0, 0.5, 0.1386]], "relaxed_in": "r²SCAN", "starting_structure": "a calculated one from the Alexandria database"}, "values": {"host_band_gap_eV": 5.19, "stable_charges": null, "transition_levels": [{"charges": "+4/+2", "above_valence_band_eV": 4.64, "below_conduction_band_eV": 0.55}, {"charges": "+2/+1", "above_valence_band_eV": null, "below_conduction_band_eV": null}, {"charges": "+1/0", "above_valence_band_eV": null, "below_conduction_band_eV": null}]}, "ground_state": {"method": "r²SCAN", "program": "our DFT code", "energy_above_hull_meV_per_atom": 0, "magnetic_order": "none"}, "notes_on_the_results": {"notes": ["VASP then ran HSE06 on four of the defect's structures and on the perfect cell, with the atoms held. Those are the states that were stable in r²SCAN or might become so, and the hybrid hasn't tested any other charge. The valence-band top is the perfect cell's highest level, moved by r²SCAN's step from its k-point to the true top, and the gap of 5.2 eV is HSE06's by our DFT code. These values leave out spin–orbit coupling, which narrows the ground state's gap by 0.04 eV.", "As the Fermi level rises through the gap, the defect's charge seems to go from +4 to +2, then +1, then 0. (+4/+2) lies 4.64 eV above the valence-band top and 0.55 eV below the conduction-band bottom. It takes more than one electron at once, but there the charge +3 lies 0.01 eV higher, so near that a negative U isn't shown. (+2/+1) isn't settled: at a charge of +1, its electron might trap itself in so polar a crystal, and no distortion that would trap it was calculated. (+1/0) isn't settled: at a charge of +1, its electron might trap itself in so polar a crystal, and no distortion that would trap it was calculated. It isn't known whether the defect can turn negative.", "Counting from the valence-band top, the study from r²SCAN's energies, in the same gap, has (+4/+3) at 4.46 eV; (+3/+2) unsettled at 4.89 eV; (+2/+1) not settled; (+1/0) not settled. That study's energy at a charge of +3 isn't plain r²SCAN's, whose self-interaction tends to spread a carrier. The trapped electron's energy is taken from its orbital, as calculated in the same structure without that carrier. Not all of that study's levels are settled.", "At a charge of +4, it has 4 O at 1.97 Å. At a charge of +2, it has 4 O at 2.03 Å, and 2 Ba atoms have moved 0.8 Å away from it.", "With self-interaction taken out, the study in r²SCAN traps an electron 0.73 eV from the conduction-band bottom, at a charge of +3. Methods can differ by half an eV or more on such a carrier, even on one structure.", "HSE06 often makes so wide a gap too narrow, by a few tenths of an eV or, in the widest, by over 2 eV, so levels may lie further from one edge or both than is given, and one just inside the true gap may be missed."]}, "run_times": {"this_property": ["Our DFT code, r²SCAN single point (17 atoms, 49 k-points): 12 s on 4 vCPUs (AMD EPYC).", "Our DFT code, HSE06 single point with band energies (17 atoms, 25 k-points, bands at 3 k-points): 51 s on 16 vCPUs (AMD EPYC).", "Our DFT code, r²SCAN single point with band energies (17 atoms, 81 k-points, bands at 4 k-points): 15 s on 4 vCPUs (AMD EPYC).", "Our DFT code, r²SCAN DFPT Γ-point phonons, permittivity and Born charges with their ground state (17 atoms, 49 k-points, further k-points of its own for the field's response): 48 s on 16 vCPUs (AMD EPYC).", "pydefect, finite-size charge corrections, 21 runs: 2 to 7 s each on 4 vCPUs (AMD EPYC), summing to 67 s.", "Its runs, timed or not, include those on the perfect crystal, and the semilocal search for the defect's structures."]}}